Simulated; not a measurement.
{"formula": "BaAg2MgV2O8", "space_group": "P-3", "property": "point defect", "of": {"defect": "V vacancy"}, "method": {"name": "HSE06 supercell at one k-point, with the atoms held where r²SCAN left them after a search in PBEsol, and corrected for its size", "program": "VASP 6.6.1, with our DFT code for the band gap and the permittivities, and pydefect 0.10.1 for the correction"}, "notes": ["Charges from +3 to −5 were calculated, in a supercell of 84 atoms whose images lie 9.5 Å apart. There, at one mean-value k-point, away from Γ, VASP relaxed 66 defect structures with PBEsol, and then, with r²SCAN, the best at each charge that the defect held. A relaxation stops, often at its first step in the second functional, once it is predicted to gain under 4 meV more in the first or 8 meV in the second, and that gain is counted. One that runs out of steps may have up to 50 meV left. The size correction (after Kumagai and Oba) uses a static permittivity of 10.4 to 16.7 by axis.", "The remaining notes are on the crystal's structure and ground state.", "r²SCAN puts Cu's and Ag's filled d levels too high, so such a compound's gap is typically 0.8 to 1.5 eV too narrow, and can close."], "caution": "Some of these results are doubtful; see the notes after them.", "structure": {"cell": {"a": 5.509, "c": 7.215}, "sites": [["Ag", "2d", "1/3", "2/3", 0.3175], ["Ba", "1a", 0, 0, 0], ["Mg", "1b", 0, 0, 0.5], ["V", "2d", "1/3", "2/3", 0.7489], ["O", "2d", "1/3", "2/3", 0.9815], ["O", "6g", 0.0897, 0.3331, 0.6757]], "relaxed_in": "r²SCAN", "starting_structure": "a calculated one from the Materials Cloud three-dimensional crystals database, as copied in the data set Massive Atomic Diversity"}, "values": {"host_band_gap_eV": 4.42, "stable_charges": null, "transition_levels": [{"charges": "+2/0", "above_valence_band_eV": null, "below_conduction_band_eV": null}, {"charges": "0/-1", "above_valence_band_eV": 2.12, "below_conduction_band_eV": 2.31}, {"charges": "-1/-3", "above_valence_band_eV": 2.35, "below_conduction_band_eV": 2.07}, {"charges": "-3/-4", "above_valence_band_eV": 2.66, "below_conduction_band_eV": 1.77}, {"charges": "-4/-5", "above_valence_band_eV": 3.94, "below_conduction_band_eV": 0.49}]}, "ground_state": {"method": "r²SCAN", "program": "our DFT code", "energy_above_hull_meV_per_atom": 0, "magnetic_order": "none"}, "notes_on_the_results": {"notes": ["VASP then ran HSE06 on nine of the defect's structures and on the perfect cell, with the atoms held. Those are the states that were stable in r²SCAN or might become so, and the hybrid hasn't tested any other charge. The valence-band top is the perfect cell's highest level, moved by r²SCAN's step from its k-point to the true top, and the gap of 4.4 eV is HSE06's by our DFT code.", "The study in r²SCAN has these doubts. At a charge of +2, but for the move of the valence-band top to HSE06's, holes are bound hardly more deeply than in the perfect crystal, if at all, and may lie on the host. So that charge isn't counted. The closed shell at a charge of +1 came out unstable beside a stable open one, from whose structure it wasn't started. So a lower form or spin of it may have been missed, and its energy and levels aren't settled. Whether a charge more positive than +1 is stable isn't known, since that turns on an energy that this method can't give. The hybrid ran only on its structures, so a level beside a charge of +2 and +1 isn't settled here either.", "As the Fermi level rises through the gap, the defect's charge seems to go from +2 to 0, then −1, then −3, then −4, then −5. (+2/0) isn't settled, and came out 1.53 eV above the valence-band top and 2.89 eV below the conduction-band bottom. It takes more than one electron at once (negative U), and there the charge +1 lies 0.45 eV higher. (0/−1) lies 2.12 eV above the valence-band top and 2.31 eV below the conduction-band bottom. (−1/−3) lies 2.35 eV above the valence-band top and 2.07 eV below the conduction-band bottom. It takes more than one electron at once, but there the charge −2 lies 0.04 eV higher, so near that a negative U isn't shown. (−3/−4) lies 2.66 eV above the valence-band top and 1.77 eV below the conduction-band bottom. (−4/−5) lies 3.94 eV above the valence-band top and 0.49 eV below the conduction-band bottom.", "Counting from the valence-band top, the study from r²SCAN's energies, in the same gap, has (+3/+2) at 0.39 eV; (+2/0) at 1.32 eV; (0/−1) at 1.97 eV; (−1/−2) at 2.23 eV; (−2/−3) at 2.39 eV; (−3/−4) at 2.95 eV; (−4/−5) at 4.00 eV. Not all of that study's levels are settled.", "At a charge of −5, one Ag atom nearby moves 2.4 Å, into the empty site, and then has 3 O at 2.20 to 2.23 Å. At a charge of −4, with one unpaired electron and 74% of the atoms' spin on one Ag and two O, one Ag atom nearby moves 2.5 Å, into the empty site, and then has 3 O at 2.03 to 2.15 Å. At a charge of −3, one Ag atom nearby moves 2.6 Å, into the empty site, and then has 3 O at 1.95 to 2.11 Å. At a charge of −1, one Ag atom nearby moves 2.1 Å towards the site, and then has 3 O at 2.00 to 2.34 Å, and two O have formed a bond of 1.39 Å. At a charge of 0, with three unpaired electrons and 79% of the atoms' spin on four O and one Ag, one O atom nearby moves 1.8 Å, and then has 1 O at 1.31 Å.", "At a charge of +2, HSE06 leaves a force of 1.4 eV/Å, net of any in the perfect cell, on an atom, so that state might gain up to some tenths of an eV by relaxing.", "At a charge of −3 or above, the vacancy's holes can bond the anions around it in many ways. So further starting structures brought those anions together, or moved one towards the empty site. The most promising new structures, if any, were also relaxed in r²SCAN, and count where it finds them clearly lower. A still lower one isn't ruled out. At a charge of −5 the correction for the cell's size is 2.8 eV. It takes the charge as a point, and hasn't been tested here at so high a charge, so what rests on that state is less sure than usual. Not every starting structure settled in the search for a distortion that traps a hole at a charge of −5, so a lower state at a charge of −4 may have been missed.", "Each charge's spin was chosen at a k-point that splits degenerate levels, and in PBEsol unless another came close there, so a higher one may be the true one. At a charge of −5, −4 and −3 it has in effect become Ag on V's site beside a vacancy of Ag. No barrier to that change was calculated, so a plain vacancy may persist, with other levels. Only the nearest neighbours are listed, so longer bonds may be left out.", "In r²SCAN another spin lay about as low at a charge of −2 and −3. The hybrid wasn't run with that spin, so such a charge may be more stable than it seems here.", "In the study in r²SCAN, the last electron at a charge of −5 is bound hardly more deeply, if at all, than one that traps itself in the perfect crystal, which gains 0.70 eV with its self-interaction avoided. So it may belong or pass to the host, and that charge may not be stable. In such a compound of V, HSE06's gap may be too wide as well as too narrow, and the levels' depths err with it."], "on_the_method": {"known_error": "This sort of defect wasn't checked systematically, but donors' levels deeper than 0.1 eV were 0.3 eV from measured ones on average, and anion vacancies' 0.5 eV."}}, "run_times": {"this_property": ["Our DFT code, r²SCAN single point (14 atoms, 4×4×4 k-mesh): 8 s on 4 vCPUs (AMD EPYC).", "Our DFT code, HSE06 single point with band energies (14 atoms, 24 k-points, bands at 2 k-points): 29 s on 16 vCPUs (AMD EPYC).", "Our DFT code, r²SCAN single point with band energies (14 atoms, 108 k-points, bands at 4 k-points): 10 s on 4 vCPUs (AMD EPYC).", "Our DFT code, r²SCAN DFPT Γ-point phonons, permittivity and Born charges with their ground state (14 atoms, 4×4×4 k-mesh, further k-points of its own for the field's response): 22 s on 16 vCPUs (AMD EPYC).", "Our DFT code, r²SCAN DFPT Γ-point phonons with their ground state (14 atoms, 192 k-points): 46 s on 16 vCPUs (AMD EPYC).", "pydefect, finite-size charge corrections, 97 runs: 2 to 5 s each on 4 vCPUs, summing to 4.4 min.", "Its runs, timed or not, include those on the perfect crystal, and the semilocal search for the defect's structures."]}}